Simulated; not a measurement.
{"formula": "NaMgPSO3·9H2O", "space_group": "P2_1", "property": "refractive index and optical absorption", "method": {"name": "r²SCAN+rVV10 by independent particles, moved to HSE06's gap, without excitons, local fields, phonons or spin–orbit coupling", "program": "dft", "known_error": "In our tests on 54 crystals with direct gaps over 1.2 eV, it missed the refractive index measured below the gap by 3% on average, while Abbe numbers were about a quarter too high, and absorption near the edge was often only half the measured."}, "notes": ["Local fields would lower the index and the absorption most for light polarised perpendicular to its chains.", "The remaining notes are on the crystal's structure and ground state.", "The gap in r²SCAN+rVV10 is typically 20 to 30% too narrow, by our tests."], "structure": {"cell": {"a": 6.226, "b": 12.155, "c": 8.657, "beta": 110.64}, "sites": [["Na", "2a", 0.0459, -0.0001, 0.1115], ["Mg", "2a", 0.3638, 0.5607, 0.7356], ["H", "2a", 0.0112, 0.779, 0.1752], ["H", "2a", 0.0078, 0.0339, 0.7625], ["H", "2a", 0.043, 0.9868, 0.4749], ["H", "2a", 0.0653, 0.708, 0.7942], ["H", "2a", 0.0761, 0.3831, 0.6337], ["H", "2a", 0.1262, 0.6888, 0.4689], ["H", "2a", 0.1385, 0.3655, 0.2461], ["H", "2a", 0.2208, 0.7846, 0.1184], ["H", "2a", 0.2464, 0.5347, 0.2412], ["H", "2a", 0.2609, 0.2882, 0.4028], ["H", "2a", 0.283, 0.6832, 0.952], ["H", "2a", 0.2807, 0.2062, 0.1791], ["H", "2a", 0.3625, 0.1827, 0.0306], ["H", "2a", 0.3846, 0.6928, 0.4875], ["H", "2a", 0.4106, 0.9958, 0.4554], ["H", "2a", 0.4503, 0.3741, 0.9297], ["H", "2a", 0.458, 0.8895, 0.3692], ["H", "2a", 0.4976, 0.9771, 0.9496], ["P", "2a", 0.346, 0.2075, 0.7115], ["O", "2a", 0.0742, 0.4649, 0.6298], ["O", "2a", 0.0651, 0.8114, 0.0918], ["O", "2a", 0.0935, 0.5049, 0.1833], ["O", "2a", 0.0983, 0.248, 0.6672], ["O", "2a", 0.1644, 0.2889, 0.2848], ["O", "2a", 0.1785, 0.6503, 0.8494], ["O", "2a", 0.2777, 0.6571, 0.5338], ["O", "2a", 0.3403, 0.1472, 0.126], ["O", "2a", 0.4237, 0.454, 0.9358], ["O", "2a", 0.4215, 0.9693, 0.3513], ["O", "2a", 0.4549, 0.2604, 0.5952], ["O", "2a", 0.4869, 0.2391, 0.8918], ["S", "2a", 0.3486, 0.0387, 0.6908]], "relaxed_in": "r²SCAN+rVV10", "starting_structure": "a calculated one from the Materials Cloud three-dimensional crystals database, as copied in the data set Massive Atomic Diversity"}, "values": {"refractive_index_at_long_wavelengths": 1.54, "electronic_permittivity": 2.37, "refractive_index_at_589_nm": 1.55, "refractive_index_at_589_nm_by_polarisation": {"at 19° from a": 1.54, "at 39° from c": 1.55, "along b": 1.57}, "birefringence_at_long_wavelengths": 0.03, "birefringence_at_589_nm": 0.032, "abbe_number": 55, "onset_of_direct_absorption_at_1_per_μm_eV": 5.89, "onset_above_band_gap_eV": 0.22, "onset_of_direct_absorption_at_10_per_μm_eV": 7.2, "direct_absorption_at_589_nm_per_μm": 0, "efficiency_of_an_ideal_solar_cell_0.5_μm_thick_by_direct_absorption_percent": 0.0}, "ground_state": {"method": "r²SCAN+rVV10", "program": "dft", "energy_above_hull_meV_per_atom": 3, "magnetic_order": "none"}, "notes_on_the_results": {"notes": ["Every transition is moved up by 0.96 eV, which makes the least direct gap 5.68 eV, as in HSE06. That is also its band gap.", "The transition across r²SCAN+rVV10's least direct gap, at Γ, is weak: its Kane energy 2|p|²/m is 0.42 eV, as a mean over polarisations. The first transition at that point whose mean Kane energy is 1 eV or more lies 1.46 eV higher.", "Some polarisation reaches 1 per μm at 5.75 eV, and at 6.73 eV all of them do, a spread of 0.98 eV. The first polarisation lies at 3° from a and the last along b, 90° apart.", "Up to 13 eV, the mean ε₂, smoothed, has peaks of 3.1 at 8.4 eV, 2.1 at 9.6 eV and 1.9 at 12.2 eV.", "The onsets share the error of HSE06's gap. In our tests on crystals other than halides to which it gave 4 to 6 eV, HSE06 missed 14 measured band gaps by 0.4 eV on average, nearly always too narrow, and 28 edges of absorption by as much, either way."]}, "run_times": {"this_property": ["HSE06 single point with band energies (68 atoms, 12 k-points, bands at 6 k-points): 48 s on 32 vCPUs (AMD EPYC).", "r²SCAN+rVV10 single point with independent-particle optics, 2 runs (68 atoms, 40 k-points): 62 s (1 k-point for the optics, 107 empty bands) and 16 min (155 empty bands) on 16 vCPUs (AMD EPYC).", "Together these used 5.0 vCPU-hours."]}}